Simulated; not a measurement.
{"series": "dissociative adsorption, as the crystal changes (reaction: SiH₂Cl₂(g) → SiHCl₂* + H*; face: (001)-2×1; cover of the other sites: Cl; site: the two atoms of one dimer)", "what_changes": "the crystal", "about": "These values are gathered from the members' own records, and the series may have further members that aren't given here. A pair of members is compared in the methods that have both. The methods disagree on it if two put it in opposite orders, each by more than any stated margin, and it's otherwise too close to tell if one is within that margin. Signs are counted likewise. A percentage is null where the mean size is within the margin. Agreement between methods doesn't show that they're right.", "quantities": [{"quantity": "the barrier from the lowest earlier minimum on the surface to the saddle, in eV", "methods_and_checks": ["Plane-wave PAW DFT on slabs in the DFT code, with no zero-point terms. A learned potential proposed the structures, r²SCAN+rVV10 converged them, and any other method is a single point on those. This sort of step missed our check against measurements. Against 3 measured activation energies of hydrides' and HCl's sticking on Si(001) and Ge(001), with zero-point terms added and the lowest of our mechanisms for each, r²SCAN+rVV10 was off by 0.33 eV on average (98% of their mean size), and too low in each. On the same structures the error was 0.26 eV (77%) in HSE06-D3(BJ), 0.21 eV (62%) in rev-vdW-DF2, 0.19 eV (57%) in RPBE. An apparent activation energy of sticking is only a rough measure of the saddle's energy from the gas. RPBE has no dispersion term, so can put a state that dispersion binds, as it does a large adsorbed molecule, far too high. The methods' agreement is therefore also counted without it. A value “on a cluster” is a hybrid's on the slab, corrected to the named method on a cluster that is cut from it, and so isn't independent of that hybrid's."], "members": [{"member": "Ge, at the two atoms of one dimer (bare Ge and bare Ge)", "r²SCAN+rVV10": 0.79, "HSE06-D3(BJ)": 0.86, "rev-vdW-DF2": 0.94, "RPBE": 0.86, "ωB97M-V on a cluster": 1.11}, {"member": "Si, at the two atoms of one dimer (bare Si and bare Si)", "r²SCAN+rVV10": 0.34, "CCSD(T) on a cluster": 0.52, "HSE06-D3(BJ)": 0.38, "rev-vdW-DF2": 0.43, "RPBE": 0.48, "ωB97M-V on a cluster": 0.57}], "agreement": {"margin": 0.03, "all methods but RPBE and ωB97M-V on a cluster and CCSD(T) on a cluster": {"on_each_member's_sign": {"agree": 2, "disagree": 0}, "on_each_pair's_order": {"agree": 1, "disagree": 0}}, "all methods": {"on_each_member's_sign": {"agree": 2, "disagree": 0}, "on_each_pair's_order": {"agree": 1, "disagree": 0}}, "HSE06-D3(BJ) against r²SCAN+rVV10": {"on_each_member's_sign": {"agree": 2, "disagree": 0}, "on_each_pair's_order": {"agree": 1, "disagree": 0}, "mean_difference": 0.055, "mean_absolute_difference_as_percent_of_the_mean_size": 9.7, "mean_absolute_difference_in_changes_between_members_as_percent_of_their_mean_size": 6.7}, "rev-vdW-DF2 against r²SCAN+rVV10": {"on_each_member's_sign": {"agree": 2, "disagree": 0}, "on_each_pair's_order": {"agree": 1, "disagree": 0}, "mean_difference": 0.12, "mean_absolute_difference_as_percent_of_the_mean_size": 21.2, "mean_absolute_difference_in_changes_between_members_as_percent_of_their_mean_size": 13.3}, "RPBE against r²SCAN+rVV10": {"on_each_member's_sign": {"agree": 2, "disagree": 0}, "on_each_pair's_order": {"agree": 1, "disagree": 0}, "mean_difference": 0.105, "mean_absolute_difference_as_percent_of_the_mean_size": 18.6, "mean_absolute_difference_in_changes_between_members_as_percent_of_their_mean_size": 15.6}, "ωB97M-V on a cluster against r²SCAN+rVV10": {"on_each_member's_sign": {"agree": 2, "disagree": 0}, "on_each_pair's_order": {"agree": 1, "disagree": 0}, "mean_difference": 0.275, "mean_absolute_difference_as_percent_of_the_mean_size": 48.7, "mean_absolute_difference_in_changes_between_members_as_percent_of_their_mean_size": 20.0}}}, {"quantity": "the largest rise on the whole way from the reactants to the products, any desorption included, in eV", "methods_and_checks": ["Plane-wave PAW DFT on slabs in the DFT code, with no zero-point terms. A learned potential proposed the structures, r²SCAN+rVV10 converged them, and any other method is a single point on those. This sort of step missed our check against measurements. Against 3 measured activation energies of hydrides' and HCl's sticking on Si(001) and Ge(001), with zero-point terms added and the lowest of our mechanisms for each, r²SCAN+rVV10 was off by 0.33 eV on average (98% of their mean size), and too low in each. On the same structures the error was 0.26 eV (77%) in HSE06-D3(BJ), 0.21 eV (62%) in rev-vdW-DF2, 0.19 eV (57%) in RPBE. An apparent activation energy of sticking is only a rough measure of the saddle's energy from the gas. RPBE has no dispersion term, so can put a state that dispersion binds, as it does a large adsorbed molecule, far too high. The methods' agreement is therefore also counted without it. A value “on a cluster” is a hybrid's on the slab, corrected to the named method on a cluster that is cut from it, and so isn't independent of that hybrid's."], "members": [{"member": "Ge, at the two atoms of one dimer (bare Ge and bare Ge)", "r²SCAN+rVV10": 0.79, "HSE06-D3(BJ)": 0.86, "rev-vdW-DF2": 0.94, "RPBE": 0.91, "ωB97M-V on a cluster": 1.11}, {"member": "Si, at the two atoms of one dimer (bare Si and bare Si)", "r²SCAN+rVV10": 0.34, "CCSD(T) on a cluster": 0.52, "HSE06-D3(BJ)": 0.38, "rev-vdW-DF2": 0.43, "RPBE": 0.54, "ωB97M-V on a cluster": 0.57}], "agreement": {"margin": 0.03, "all methods but RPBE and ωB97M-V on a cluster and CCSD(T) on a cluster": {"on_each_member's_sign": {"agree": 2, "disagree": 0}, "on_each_pair's_order": {"agree": 1, "disagree": 0}}, "all methods": {"on_each_member's_sign": {"agree": 2, "disagree": 0}, "on_each_pair's_order": {"agree": 1, "disagree": 0}}, "HSE06-D3(BJ) against r²SCAN+rVV10": {"on_each_member's_sign": {"agree": 2, "disagree": 0}, "on_each_pair's_order": {"agree": 1, "disagree": 0}, "mean_difference": 0.055, "mean_absolute_difference_as_percent_of_the_mean_size": 9.7, "mean_absolute_difference_in_changes_between_members_as_percent_of_their_mean_size": 6.7}, "rev-vdW-DF2 against r²SCAN+rVV10": {"on_each_member's_sign": {"agree": 2, "disagree": 0}, "on_each_pair's_order": {"agree": 1, "disagree": 0}, "mean_difference": 0.12, "mean_absolute_difference_as_percent_of_the_mean_size": 21.2, "mean_absolute_difference_in_changes_between_members_as_percent_of_their_mean_size": 13.3}, "RPBE against r²SCAN+rVV10": {"on_each_member's_sign": {"agree": 2, "disagree": 0}, "on_each_pair's_order": {"agree": 1, "disagree": 0}, "mean_difference": 0.16, "mean_absolute_difference_as_percent_of_the_mean_size": 28.3, "mean_absolute_difference_in_changes_between_members_as_percent_of_their_mean_size": 17.8}, "ωB97M-V on a cluster against r²SCAN+rVV10": {"on_each_member's_sign": {"agree": 2, "disagree": 0}, "on_each_pair's_order": {"agree": 1, "disagree": 0}, "mean_difference": 0.275, "mean_absolute_difference_as_percent_of_the_mean_size": 48.7, "mean_absolute_difference_in_changes_between_members_as_percent_of_their_mean_size": 20.0}}}, {"quantity": "the saddle's energy from the gas, in eV", "methods_and_checks": ["Plane-wave PAW DFT on slabs in the DFT code, with no zero-point terms. A learned potential proposed the structures, r²SCAN+rVV10 converged them, and any other method is a single point on those. This sort of step missed our check against measurements. Against 3 measured activation energies of hydrides' and HCl's sticking on Si(001) and Ge(001), with zero-point terms added and the lowest of our mechanisms for each, r²SCAN+rVV10 was off by 0.33 eV on average (98% of their mean size), and too low in each. On the same structures the error was 0.26 eV (77%) in HSE06-D3(BJ), 0.21 eV (62%) in rev-vdW-DF2, 0.19 eV (57%) in RPBE. An apparent activation energy of sticking is only a rough measure of the saddle's energy from the gas. RPBE has no dispersion term, so can put a state that dispersion binds, as it does a large adsorbed molecule, far too high. The methods' agreement is therefore also counted without it. A value “on a cluster” is a hybrid's on the slab, corrected to the named method on a cluster that is cut from it, and so isn't independent of that hybrid's."], "members": [{"member": "Ge, at the two atoms of one dimer (bare Ge and bare Ge)", "r²SCAN+rVV10": 0.07, "HSE06-D3(BJ)": 0.01, "rev-vdW-DF2": 0.27, "RPBE": 0.91, "ωB97M-V on a cluster": 0.26}, {"member": "Si, at the two atoms of one dimer (bare Si and bare Si)", "r²SCAN+rVV10": -0.3, "CCSD(T) on a cluster": -0.15, "HSE06-D3(BJ)": -0.44, "rev-vdW-DF2": -0.21, "RPBE": 0.54, "ωB97M-V on a cluster": -0.23}], "agreement": {"margin": 0.03, "all methods but RPBE and ωB97M-V on a cluster and CCSD(T) on a cluster": {"on_each_member's_sign": {"agree": 1, "disagree": 0, "too_close_to_tell": 1}, "on_each_pair's_order": {"agree": 1, "disagree": 0}}, "all methods": {"on_each_member's_sign": {"agree": 0, "disagree": 1, "too_close_to_tell": 1}, "on_each_pair's_order": {"agree": 1, "disagree": 0}}, "HSE06-D3(BJ) against r²SCAN+rVV10": {"on_each_member's_sign": {"agree": 1, "disagree": 0, "too_close_to_tell": 1}, "on_each_pair's_order": {"agree": 1, "disagree": 0}, "mean_difference": -0.1, "mean_absolute_difference_as_percent_of_the_mean_size": 54.1, "mean_absolute_difference_in_changes_between_members_as_percent_of_their_mean_size": 21.6}, "rev-vdW-DF2 against r²SCAN+rVV10": {"on_each_member's_sign": {"agree": 2, "disagree": 0}, "on_each_pair's_order": {"agree": 1, "disagree": 0}, "mean_difference": 0.145, "mean_absolute_difference_as_percent_of_the_mean_size": 78.4, "mean_absolute_difference_in_changes_between_members_as_percent_of_their_mean_size": 29.7}, "RPBE against r²SCAN+rVV10": {"on_each_member's_sign": {"agree": 1, "disagree": 1}, "on_each_pair's_order": {"agree": 1, "disagree": 0}, "mean_difference": 0.84, "mean_absolute_difference_as_percent_of_the_mean_size": 454.1, "mean_absolute_difference_in_changes_between_members_as_percent_of_their_mean_size": 0.0}, "ωB97M-V on a cluster against r²SCAN+rVV10": {"on_each_member's_sign": {"agree": 2, "disagree": 0}, "on_each_pair's_order": {"agree": 1, "disagree": 0}, "mean_difference": 0.13, "mean_absolute_difference_as_percent_of_the_mean_size": 70.3, "mean_absolute_difference_in_changes_between_members_as_percent_of_their_mean_size": 32.4}}}, {"quantity": "the adsorption energy, in eV", "methods_and_checks": ["Plane-wave PAW DFT on slabs in the DFT code, with no zero-point terms. A learned potential proposed the structures, r²SCAN+rVV10 converged them, and any other method is a single point on those. This sort of step missed our check against measurements. Against 3 measured activation energies of hydrides' and HCl's sticking on Si(001) and Ge(001), with zero-point terms added and the lowest of our mechanisms for each, r²SCAN+rVV10 was off by 0.33 eV on average (98% of their mean size), and too low in each. On the same structures the error was 0.26 eV (77%) in HSE06-D3(BJ), 0.21 eV (62%) in rev-vdW-DF2, 0.19 eV (57%) in RPBE. An apparent activation energy of sticking is only a rough measure of the saddle's energy from the gas. RPBE has no dispersion term, so can put a state that dispersion binds, as it does a large adsorbed molecule, far too high. The methods' agreement is therefore also counted without it. A value “on a cluster” is a hybrid's on the slab, corrected to the named method on a cluster that is cut from it, and so isn't independent of that hybrid's."], "members": [{"member": "Ge, at the two atoms of one dimer (bare Ge and bare Ge)", "r²SCAN+rVV10": -0.72, "HSE06-D3(BJ)": -0.84, "rev-vdW-DF2": -0.67, "RPBE": 0.05, "ωB97M-V on a cluster": -0.85}, {"member": "Si, at the two atoms of one dimer (bare Si and bare Si)", "r²SCAN+rVV10": -0.65, "CCSD(T) on a cluster": -0.67, "HSE06-D3(BJ)": -0.83, "rev-vdW-DF2": -0.64, "RPBE": 0.06, "ωB97M-V on a cluster": -0.8}], "agreement": {"margin": 0.03, "all methods but RPBE and ωB97M-V on a cluster and CCSD(T) on a cluster": {"on_each_member's_sign": {"agree": 2, "disagree": 0}, "on_each_pair's_order": {"agree": 0, "disagree": 0, "too_close_to_tell": 1}}, "all methods": {"on_each_member's_sign": {"agree": 0, "disagree": 2}, "on_each_pair's_order": {"agree": 0, "disagree": 0, "too_close_to_tell": 1}}, "HSE06-D3(BJ) against r²SCAN+rVV10": {"on_each_member's_sign": {"agree": 2, "disagree": 0}, "on_each_pair's_order": {"agree": 0, "disagree": 0, "too_close_to_tell": 1}, "mean_difference": -0.15, "mean_absolute_difference_as_percent_of_the_mean_size": 21.9, "mean_absolute_difference_in_changes_between_members_as_percent_of_their_mean_size": 85.7}, "rev-vdW-DF2 against r²SCAN+rVV10": {"on_each_member's_sign": {"agree": 2, "disagree": 0}, "on_each_pair's_order": {"agree": 0, "disagree": 0, "too_close_to_tell": 1}, "mean_difference": 0.03, "mean_absolute_difference_as_percent_of_the_mean_size": 4.4, "mean_absolute_difference_in_changes_between_members_as_percent_of_their_mean_size": 57.1}, "RPBE against r²SCAN+rVV10": {"on_each_member's_sign": {"agree": 0, "disagree": 2}, "on_each_pair's_order": {"agree": 0, "disagree": 0, "too_close_to_tell": 1}, "mean_difference": 0.74, "mean_absolute_difference_as_percent_of_the_mean_size": 108.0, "mean_absolute_difference_in_changes_between_members_as_percent_of_their_mean_size": 85.7}, "ωB97M-V on a cluster against r²SCAN+rVV10": {"on_each_member's_sign": {"agree": 2, "disagree": 0}, "on_each_pair's_order": {"agree": 1, "disagree": 0}, "mean_difference": -0.14, "mean_absolute_difference_as_percent_of_the_mean_size": 20.4, "mean_absolute_difference_in_changes_between_members_as_percent_of_their_mean_size": 28.6}}}, {"quantity": "the reaction energy, in eV", "methods_and_checks": ["Plane-wave PAW DFT on slabs in the DFT code, with no zero-point terms. A learned potential proposed the structures, r²SCAN+rVV10 converged them, and any other method is a single point on those. This sort of step missed our check against measurements. Against 3 measured activation energies of hydrides' and HCl's sticking on Si(001) and Ge(001), with zero-point terms added and the lowest of our mechanisms for each, r²SCAN+rVV10 was off by 0.33 eV on average (98% of their mean size), and too low in each. On the same structures the error was 0.26 eV (77%) in HSE06-D3(BJ), 0.21 eV (62%) in rev-vdW-DF2, 0.19 eV (57%) in RPBE. An apparent activation energy of sticking is only a rough measure of the saddle's energy from the gas. RPBE has no dispersion term, so can put a state that dispersion binds, as it does a large adsorbed molecule, far too high. The methods' agreement is therefore also counted without it. A value “on a cluster” is a hybrid's on the slab, corrected to the named method on a cluster that is cut from it, and so isn't independent of that hybrid's."], "members": [{"member": "Ge, at the two atoms of one dimer (bare Ge and bare Ge)", "r²SCAN+rVV10": -1.67, "HSE06-D3(BJ)": -1.78, "rev-vdW-DF2": -1.22, "RPBE": -0.48, "ωB97M-V on a cluster": -1.72}, {"member": "Si, at the two atoms of one dimer (bare Si and bare Si)", "r²SCAN+rVV10": -2.33, "CCSD(T) on a cluster": -2.32, "HSE06-D3(BJ)": -2.45, "rev-vdW-DF2": -2.1, "RPBE": -1.29, "ωB97M-V on a cluster": -2.36}], "agreement": {"margin": 0.03, "all methods but RPBE and ωB97M-V on a cluster and CCSD(T) on a cluster": {"on_each_member's_sign": {"agree": 2, "disagree": 0}, "on_each_pair's_order": {"agree": 1, "disagree": 0}}, "all methods": {"on_each_member's_sign": {"agree": 2, "disagree": 0}, "on_each_pair's_order": {"agree": 1, "disagree": 0}}, "HSE06-D3(BJ) against r²SCAN+rVV10": {"on_each_member's_sign": {"agree": 2, "disagree": 0}, "on_each_pair's_order": {"agree": 1, "disagree": 0}, "mean_difference": -0.115, "mean_absolute_difference_as_percent_of_the_mean_size": 5.8, "mean_absolute_difference_in_changes_between_members_as_percent_of_their_mean_size": 1.5}, "rev-vdW-DF2 against r²SCAN+rVV10": {"on_each_member's_sign": {"agree": 2, "disagree": 0}, "on_each_pair's_order": {"agree": 1, "disagree": 0}, "mean_difference": 0.34, "mean_absolute_difference_as_percent_of_the_mean_size": 17.0, "mean_absolute_difference_in_changes_between_members_as_percent_of_their_mean_size": 33.3}, "RPBE against r²SCAN+rVV10": {"on_each_member's_sign": {"agree": 2, "disagree": 0}, "on_each_pair's_order": {"agree": 1, "disagree": 0}, "mean_difference": 1.11, "mean_absolute_difference_as_percent_of_the_mean_size": 55.8, "mean_absolute_difference_in_changes_between_members_as_percent_of_their_mean_size": 22.7}, "ωB97M-V on a cluster against r²SCAN+rVV10": {"on_each_member's_sign": {"agree": 2, "disagree": 0}, "on_each_pair's_order": {"agree": 1, "disagree": 0}, "mean_difference": -0.04, "mean_absolute_difference_as_percent_of_the_mean_size": 2.0, "mean_absolute_difference_in_changes_between_members_as_percent_of_their_mean_size": 3.0}}}]}